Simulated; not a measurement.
{"formula": "La4SiN2", "space_group": "Cmcm", "property": "Bader charges", "method": {"name": "r²SCAN, with Bader's analysis of the density", "program": "our DFT code", "known_error": "In our tests on over 100 crystals, our DFT code's and VASP's mean charges of an element differed by 0.01 e in the median, and by about 0.3 e at most, in perchlorates, where our DFT code's match a calculation with all the electrons."}, "notes": ["Sites are numbered by element in the order of the structure's list, and are given only where an element's atoms differ by 0.05 e or more.", "A Bader charge is not an oxidation state: in a salt it's usually smaller, and in an alloy it also counts how the atoms share the space.", "Our own script averages the atoms' charges, and gives any maximum of the density on a bond between two like atoms of a non-metal or metalloid to those atoms.", "Electrons between the atoms, as in an electride, count as an atom's unless the density has a maximum there."], "structure": {"cell": {"a": 4.035, "b": 12.554, "c": 12.75}, "sites": [["La", "4a", 0, 0, 0], ["La", "4c", 0, 0.4236, 0.25], ["La", "8f", 0, 0.2696, 0.6105], ["Si", "4c", 0, 0.0953, 0.25], ["N", "8f", 0, 0.3586, 0.0536]], "relaxed_in": "r²SCAN", "starting_structure": "a calculated one from the Alexandria database"}, "values": {"mean_charges_e": {"La": 1.38, "Si": -1.93, "N": -1.8}, "charges_of_unlike_sites_e": {"La1": 1.52, "La2": 1.18, "La3": 1.42}, "mean_basin_volumes_Å3": {"La": 23.6, "Si": 33.3, "N": 16.9}}, "ground_state": {"method": "r²SCAN", "program": "our DFT code", "energy_above_hull_meV_per_atom": 58, "magnetic_order": "none"}, "run_times": {"this_property": ["Our DFT code, r²SCAN single point with Bader charges (14 atoms, 288 k-points): 18 s on 16 vCPUs (Intel Xeon)."]}}